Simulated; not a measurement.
{"formula": "CeAgCd2", "space_group": "Fm-3m", "property": "Bader charges", "method": {"name": "r²SCAN, with Bader's analysis of the density", "program": "our DFT code", "known_error": "In our tests on over 100 crystals, our DFT code's and VASP's mean charges of an element differed by 0.01 e in the median, and by about 0.3 e at most, in perchlorates, where our DFT code's match a calculation with all the electrons."}, "notes": ["A Bader charge is not an oxidation state: in a salt it's usually smaller, and in an alloy it also counts how the atoms share the space.", "Our own script averages the atoms' charges, and gives any maximum of the density on a bond between two like atoms of a non-metal or metalloid to those atoms.", "Electrons between the atoms, as in an electride, count as an atom's unless the density has a maximum there.", "The remaining notes are on the crystal's structure and ground state.", "A real form can lie above another if it is made at high pressure or temperature. DFT can also misrank two forms, as r²SCAN puts rutile above anatase, and hcp Co above bcc.", "r²SCAN leaves the 4f electron of trivalent Ce at the Fermi level, which can make an insulator a metal. A partly filled 4f shell has several states in r²SCAN, and a calculation can end in one that is up to 0.1 eV per atom above the lowest.", "r²SCAN can give a metal moments that are too large, or that the real one lacks, and can choose the wrong order."], "caution": "The crystal's structure or ground state is in some doubt; see the notes after the results.", "structure": {"cell": {"a": 7.205}, "sites": [["Ce", "4a", 0, 0, 0], ["Ag", "4b", 0.5, 0.5, 0.5], ["Cd", "8c", 0.25, 0.25, 0.25]], "relaxed_in": "r²SCAN", "starting_structure": "a calculated one from the Materials Project"}, "values": {"mean_charges_e": {"Ce": 1.3, "Ag": -0.54, "Cd": -0.38}, "mean_basin_volumes_Å3": {"Ce": 22.1, "Ag": 23.8, "Cd": 23.8}}, "ground_state": {"method": "r²SCAN", "program": "our DFT code", "energy_above_hull_meV_per_atom": 65, "magnetic_order": "antiferromagnetic", "kind_of_order_is_decided_in_this_method": false}, "notes_on_the_results": {"notes": ["The remaining notes are on the crystal's structure and ground state.", "The crystal lies 65 meV per atom above another structure of this formula, one from Alexandria in space group Cmcm.", "The magnetic order is undecided, since the lowest states are too close to rank with confidence."]}, "run_times": {"this_property": ["Our DFT code, r²SCAN single point with Bader charges (16 atoms, 864 k-points, spin-polarised): 2.3 min on 16 vCPUs (Intel Xeon)."]}}